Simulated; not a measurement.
{"material": "amorphous Si₇₆Te₂₄ oxide", "family": "optical oxide films and glasses", "design": {"base": "Si", "second": "Te", "second_percent": 24, "third": null, "third_percent": 0, "fourth": null, "fourth_percent": 0}, "nominal_atomic_percent": {"O": 66.67, "Si": 25.33, "Te": 8.0}, "method": "One cell of this glass, which learned potentials quenched from the melt and DFT then relaxed. One cell's values scatter about the glass's. Springs kept the hot anions from pairing. So fast a quench leaves more disorder than a real glass has, and the composition may really crystallise or unmix. VASP then calculated the cells in r²SCAN+rVV10 at one k-point, without spin. A cell counts as relaxed if no force is over 0.15 eV/Å. A learned potential proposes how the ions follow a strain or a field, and directions in which it slides are pinned. That can leave one cell's modulus a fifth too high. The moduli are Voigt's averages, an upper bound. Neighbours are counted within 1.32 times the cation's usual distance to its three nearest anions, and their means are over the cations. The mean bond length averages each kind of bond's median. The formation energy is from the elements' crystals and molecules, whose runs had their own cutoff and k-meshes, with no correction. The electrons' responses are plain r²SCAN's. The spectrum is of independent electrons on a finer mesh, with the empty bands raised by HSE06's shift. Tauc's line is fitted where α is 30,000 to 200,000 per cm, and no gap is given where it ends well below the cells' lowest transitions. The index is at 633 nm, from ε∞ in a finite field, with that spectrum's dispersion.", "check_against_measurements": {"summary": "Against measurements on dense films and bulk glasses of oxides and oxynitrides, this method's mean error, and its root-mean-square error in a change, were: density 1% low and 5% (45 cases); Young's modulus 18% low and 21% (29 cases); index 1% high and 3% (34 cases); dielectric constant κ 3% low and 37% (76 cases); Tauc gap 13% low and 23% (31 cases, and 1 with no value). Over amorphous materials of all sorts, they were 1% high and 2% for 50 bond lengths, and 1% high and 13% for 53 coordination numbers. No formation energy or thermal conductivity was compared.", "properties": {"density": {"bar": "met", "least_change_taken_as_resolved": "12%"}, "Young's modulus": {"bar": "missed, with an error in a change of 21% (23% among films), against a bar of 11% and 64% for predicting no change", "least_change_taken_as_resolved": "26%"}, "refractive index": {"bar": "missed, with an error in a change of 4.1% among films, against a bar of 3.5% and 19% for predicting no change", "least_change_taken_as_resolved": "7%"}, "dielectric constant κ": {"bar": "missed, with an error in a change of 37% (45% among films), against a bar of 15% and 90% for predicting no change", "least_change_taken_as_resolved": "57%"}, "Tauc gap": {"bar": "missed, with an error in a change of 23%, against a bar of 9% and 39% for predicting no change", "least_change_taken_as_resolved": "26%"}, "mean bond length": {"bar": "missed, with an error in a change of 2.7% among films, against a bar of 2% and 22% for predicting no change", "least_change_taken_as_resolved": "4%"}, "mean coordination number": {"bar": "missed, with an error in a change of 13% (15% among films), against a bar of 10% and 69% for predicting no change", "least_change_taken_as_resolved": "17%"}}}, "atoms_in_the_cell": {"O": 66, "Si": 25, "Te": 8}, "density_g_per_cm3": 3.055, "youngs_modulus_gpa": 55.121, "mean_coordination": 3.97, "mean_bond_length_angstrom": 1.695, "formation_energy_ev_per_atom": -2.492, "static_dielectric_constant": 6.318, "refractive_index": 1.616, "tauc_gap_ev": 4.284, "bulk_modulus_gpa": 32.614, "shear_modulus_gpa": 22.622, "electronic_dielectric_constant": 2.551, "hse06_gap_between_levels_at_gamma_ev": 4.392, "failures": [], "structure_from_the_learned_potential": {"cubic_cell_side_angstrom": 11.435, "positions_angstrom": {"O": [[0.992, 5.743, 7.742], [7.664, 4.116, 10.126], [3.793, 4.22, 3.674], [5.004, 0.616, 5.843], [10.809, 7.444, 11.215], [1.771, 5.13, 5.327], [10.011, 7.8, 2.732], [0.517, 3.216, 6.623], [5.306, 6.223, 2.905], [0.115, 1.575, 1.355], [6.796, 7.975, 0.619], [3.345, 9.981, 9.956], [2.375, 2.552, 2.239], [8.855, 0.948, 0.271], [8.477, 9.781, 3.569], [11.08, 11.085, 11.012], [10.638, 4.999, 10.066], [6.114, 6.34, 10.026], [5.778, 9.006, 9.881], [0.512, 9.841, 6.994], [8.463, 6.014, 7.072], [7.366, 1.889, 8.901], [2.248, 2.298, 4.871], [0.939, 9.073, 1.124], [4.307, 7.434, 0.044], [4.703, 0.243, 0.156], [9.504, 10.886, 6.569], [0.209, 3.95, 2.69], [10.582, 2.185, 10.05], [6.206, 8.645, 3.008], [6.845, 5.358, 0.935], [2.846, 6.723, 3.607], [3.297, 5.416, 1.376], [1.101, 3.713, 0.21], [9.327, 0.1, 9.156], [4.449, 1.699, 3.584], [10.82, 9.757, 4.581], [6.859, 2.126, 4.705], [6.985, 4.969, 5.058], [3.628, 7.025, 6.034], [0.666, 6.466, 1.925], [3.348, 5.14, 10.283], [7.122, 10.621, 1.413], [7.007, 11.272, 7.393], [8.556, 6.464, 10.562], [6.823, 4.099, 7.536], [2.596, 0.991, 9.953], [6.034, 6.65, 6.938], [1.836, 6.995, 11.164], [4.636, 1.112, 8.299], [10.66, 5.47, 5.846], [4.751, 10.07, 7.641], [1.186, 7.665, 5.612], [2.229, 11.245, 0.762], [3.987, 7.776, 8.472], [4.127, 5.21, 7.804], [5.286, 3.497, 9.551], [0.229, 0.686, 5.625], [6.208, 11.113, 3.818], [9.224, 7.688, 5.165], [6.735, 1.965, 1.878], [2.911, 3.159, 8.649], [2.121, 1.176, 7.297], [8.916, 3.823, 3.398], [10.448, 7.621, 7.476], [9.779, 5.342, 1.121]], "Si": [[6.801, 3.373, 8.976], [1.278, 1.846, 6.074], [3.195, 2.703, 3.615], [9.663, 8.749, 3.979], [9.989, 6.083, 11.111], [7.276, 5.509, 10.821], [5.655, 1.038, 4.423], [7.044, 5.407, 6.599], [3.806, 5.633, 2.876], [7.012, 10.055, 2.935], [5.388, 0.079, 7.293], [3.299, 11.316, 10.958], [9.923, 0.738, 10.558], [3.97, 4.291, 9.094], [0.691, 7.57, 0.72], [0.908, 2.92, 1.67], [4.433, 9.261, 8.999], [5.758, 7.714, 10.841], [0.623, 4.85, 6.445], [2.372, 6.622, 5.13], [3.217, 6.245, 11.435], [3.096, 1.554, 8.528], [9.696, 6.695, 6.34], [10.979, 10.65, 5.942], [4.487, 6.701, 7.344]], "Te": [[6.794, 0.817, 0.443], [8.581, 0.896, 7.581], [0.448, 10.992, 1.328], [7.108, 3.657, 3.495], [6.925, 6.968, 2.262], [0.416, 3.578, 9.9], [0.866, 7.971, 7.506], [10.612, 5.629, 2.818]]}}, "structure_relaxed_by_dft": {"cubic_cell_side_angstrom": 11.473, "positions_angstrom": {"O": [[0.974, 5.781, 7.753], [7.668, 4.098, 10.234], [3.793, 4.241, 3.698], [5.045, 0.552, 5.853], [10.864, 7.46, 11.228], [1.774, 5.167, 5.341], [10.12, 7.845, 2.731], [0.525, 3.242, 6.64], [5.321, 6.234, 2.917], [0.135, 1.596, 1.357], [6.861, 7.972, 0.628], [3.349, 9.963, 10.016], [2.405, 2.58, 2.229], [8.87, 0.943, 0.274], [8.457, 9.742, 3.518], [11.112, 11.15, 11.045], [10.692, 4.994, 10.136], [6.15, 6.344, 10.098], [5.8, 9.014, 9.929], [0.486, 9.879, 7.008], [8.496, 6.012, 7.058], [7.404, 1.892, 8.96], [2.214, 2.313, 4.853], [0.939, 9.144, 1.069], [4.358, 7.442, 0.081], [4.724, 0.22, 0.106], [9.513, 10.95, 6.618], [0.242, 4.006, 2.64], [10.596, 2.212, 10.117], [6.155, 8.683, 2.956], [6.891, 5.391, 0.99], [2.864, 6.755, 3.628], [3.3, 5.444, 1.394], [1.141, 3.693, 0.161], [9.358, 0.124, 9.18], [4.45, 1.71, 3.632], [10.785, 9.807, 4.617], [6.87, 2.106, 4.728], [6.939, 4.935, 5.114], [3.659, 7.018, 6.062], [0.705, 6.521, 1.898], [3.376, 5.172, 10.336], [7.128, 10.67, 1.38], [7.038, 11.334, 7.457], [8.599, 6.448, 10.602], [6.87, 4.114, 7.622], [2.612, 0.935, 9.93], [6.06, 6.647, 6.991], [1.878, 7.053, 11.199], [4.663, 1.157, 8.288], [10.698, 5.491, 5.839], [4.774, 10.122, 7.72], [1.216, 7.713, 5.636], [2.221, 11.313, 0.733], [4.017, 7.794, 8.498], [4.136, 5.215, 7.854], [5.302, 3.502, 9.606], [0.213, 0.695, 5.667], [6.217, 11.152, 3.783], [9.227, 7.677, 5.125], [6.741, 1.95, 1.9], [2.922, 3.165, 8.727], [2.147, 1.215, 7.291], [8.916, 3.819, 3.479], [10.473, 7.666, 7.421], [9.84, 5.396, 1.149]], "Si": [[6.825, 3.373, 9.055], [1.269, 1.864, 6.082], [3.198, 2.719, 3.625], [9.679, 8.772, 3.97], [10.038, 6.098, 11.156], [7.31, 5.513, 10.905], [5.667, 1.021, 4.435], [7.061, 5.398, 6.648], [3.814, 5.654, 2.896], [6.998, 10.08, 2.891], [5.418, 0.079, 7.33], [3.309, 11.332, 10.977], [9.94, 0.753, 10.592], [3.987, 4.302, 9.154], [0.709, 7.632, 0.688], [0.939, 2.945, 1.646], [4.451, 9.272, 9.053], [5.801, 7.731, 10.901], [0.619, 4.877, 6.455], [2.392, 6.657, 5.156], [3.242, 6.274, 0.015], [3.114, 1.563, 8.537], [9.716, 6.708, 6.317], [10.982, 10.702, 5.973], [4.506, 6.703, 7.383]], "Te": [[6.824, 0.844, 0.441], [8.604, 0.918, 7.623], [0.454, 11.056, 1.302], [7.119, 3.652, 3.547], [6.922, 7.006, 2.292], [0.406, 3.573, 9.921], [0.838, 8.019, 7.508], [10.717, 5.698, 2.807]]}}, "run_times": ["melt and quench on the learned potential PET-MAD-S 1.6 (with VASP's single points, to correct its pressure), 6 runs (99 to 102 atoms): 4,293 to 6,871 s each on 4 vCPUs (AMD EPYC, Intel Xeon).", "r²SCAN+rVV10 relaxation in VASP, 6 runs (99 to 102 atoms): 397 to 938 s each on 16 vCPUs (AMD EPYC, Intel Xeon).", "r²SCAN response to a field in VASP, 4 runs (99 to 102 atoms): 843 to 2,574 s each on 16 vCPUs (AMD EPYC, Intel Xeon).", "r²SCAN+rVV10 force constants in VASP, 4 runs (99 to 102 atoms): 407 to 969 s each on 16 vCPUs (AMD EPYC, Intel Xeon).", "r²SCAN+rVV10 elastic constants in VASP, 6 runs (99 to 102 atoms): 849 to 1,845 s each on 16 vCPUs (AMD EPYC).", "HSE06 levels in VASP, 4 runs (99 to 102 atoms): 162 to 218 s each on 16 vCPUs (AMD EPYC, Intel Xeon).", "r²SCAN optical spectrum in VASP, 4 runs (99 to 102 atoms): 373 to 774 s each on 16 vCPUs (AMD EPYC, Intel Xeon).", "r²SCAN response to a field in VASP (again, by damped steps, as the Born charges had missed their sum rule), 2 runs (99 to 102 atoms): 2,615 to 2,759 s each on 16 vCPUs (AMD EPYC)."]}